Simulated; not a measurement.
{"formula": "HfZn2", "space_group": "Fd-3m", "property": "relaxed structure and ground state", "method": {"name": "r²SCANh", "program": "dft", "in_general": "The crystal is relaxed with density functional theory in a plane-wave PAW code, using r²SCANh, a hybrid of r²SCAN with a tenth of exact exchange, with spin. DFT starts from a learned potential's guess (PET-MAD or PET-OMat) where that lies near the starting structure, and from the starting structure too where the guess goes far. A few collinear magnetic orders are tried wherever a moment survives, and the relaxation keeps the starting symmetry unless such an order lowers it. All this is at 0 K, for perfectly ordered crystals, without zero-point energy, spin–orbit coupling, a Hubbard U or long-range dispersion forces. Here r²SCAN relaxes each crystal first and searches its magnetic orders. r²SCANh then relaxes it again on a coarser k-mesh, and its energy is corrected to the usual mesh by the change that r²SCAN shows between the two. That leaves an error of about 2 meV per atom in an insulator, and up to 20 in a metal. Where both functionals give a crystal no moments and a gap of over 0.15 eV, and r²SCAN shows that the coarser mesh displaces its structure, that is corrected in the same way.", "caveats": ["In a magnetic alloy or element, r²SCANh has several states of the d orbitals, and one of lower symmetry may lie below this one. In our tests in HSE06 one did in four of eight such metals, by 0.04 to 0.21 eV per atom. Opposed spins can themselves lower the symmetry and reach such a state, so the difference between the two orders may be off by as much."]}, "notes": ["In a magnetic alloy or element, r²SCANh has several states of the d orbitals, and one of lower symmetry may lie below this one. In our tests in HSE06 one did in four of eight such metals, by 0.04 to 0.21 eV per atom. Opposed spins can themselves lower the symmetry and reach such a state, so the difference between the two orders may be off by as much.", "r²SCANh began from r²SCAN's result, and ran on a coarser k-mesh. Its energy is corrected to the usual mesh by the change that r²SCAN shows between the two, which in a metal leaves it uncertain by 5 to 20 meV per atom."], "values": {"volume_Å3_per_atom": 16.22, "density_g_per_cm3": 10.55, "formation_energy_eV_per_atom": -0.293, "band_gap_eV": 0.0, "magnetic_order": "ferromagnetic", "net_spin_moment_μB_per_formula_unit": 1.25, "largest_atomic_spin_moment_μB": 0.69}, "structure": {"origin_choice": 2, "cell": {"a": 7.302}, "sites": [["Hf", "8a", 0.125, 0.125, 0.125], ["Zn", "16d", 0.5, 0.5, 0.5]], "relaxed_in": "r²SCANh", "starting_structure": "a measured one from the Crystallography Open Database", "before_relaxation": {"space_group": "Fd-3m", "origin_choice": 2, "cell": {"a": 7.32}, "sites": [["Hf", "8a", 0.125, 0.125, 0.125], ["Zn", "16d", 0.5, 0.5, 0.5]]}}, "measured": ["Measured at an unlisted temperature: a = 7.320 Å (Zeitschrift für Naturforschung B 36, 1547, 1981; COD 7221109). The relaxed volume is 0.7% smaller."], "notes_on_the_results": {"notes": ["Relaxed HfZn₂: space group Fd-3m, 6 atoms in the primitive cell, 16.22 Å³ per atom, 10.55 g/cm³", "Neighbours: Hf has 12 Zn at 3.03 Å and 4 Hf at 3.16 Å. Zn has 6 Zn at 2.58 Å and 6 Hf at 3.03 Å [icosahedron].", "Formation energy: −0.293 eV per atom, from hcp Hf (space group P6_3/mmc) and hcp Zn (space group P6_3/mmc).", "Magnetism: undecided, since r²SCANh can't rank its best parallel and opposed orders. The results here are for the one that is ferromagnetic, with a net moment of 1.25 μB per formula unit (μ₀M = 0.298 T). The moments within atomic spheres, whose radii are about 0.4 of each atom's shortest bond and so grow with it, are Hf 0.69 μB. r²SCAN searched the magnetic orders from seven collinear starts, and its best with opposed spins was then relaxed in r²SCANh too. In r²SCANh that lies 55 meV per Hf above parallel spins, give or take 60 on these k-meshes, which is too little to rank them. In r²SCAN itself, the best order with opposed spins lies 40 meV per Hf above parallel spins.", "r²SCAN had relaxed the crystal to 16.12 Å³ per atom.", "Band gap (r²SCANh): none, so it is a metal."]}, "run_times": {"this_calculation": ["r²SCAN single point, 13 runs: from 7 s (6 atoms, 7×7×7 k-mesh, light settings) to 59 s (12 atoms, 256 k-points, spin-polarised, light settings) on 4 vCPUs (Intel Xeon), summing to 6.1 min.", "r²SCAN single point, 4 runs (spin-polarised): from 15 s (12 atoms, 500 k-points) to 58 s (24 atoms, 240 k-points) on 16 vCPUs (AMD EPYC), summing to 2.0 min.", "r²SCAN relaxation (6 atoms, 432 k-points, spin-polarised, 4 steps): 55 s on 4 vCPUs (Intel Xeon).", "r²SCAN relaxation, 2 runs (spin-polarised): 42 s (12 atoms, 196 k-points, 7 steps) and 2.8 min (24 atoms, 108 k-points, 6 steps) on 16 vCPUs (AMD EPYC).", "r²SCANh single point, 2 runs (spin-polarised): 97 s (6 atoms, 128 k-points) and 2.5 min (12 atoms, 64 k-points) on 16 vCPUs.", "r²SCANh relaxation, 2 runs (spin-polarised, 4 steps): 3.5 min (6 atoms, 128 k-points) and 5.1 min (12 atoms, 64 k-points) on 16 vCPUs.", "Together these used 5.3 vCPU-hours."]}}